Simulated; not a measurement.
{"formula": "Ag3CuS2", "space_group": "I4_1/amd", "property": "relaxed structure and ground state", "method": {"name": "BLYP", "program": "dft", "in_general": "The crystal is relaxed with density functional theory in a plane-wave PAW code, using BLYP, a GGA functional, with spin. DFT starts from a learned potential's guess (PET-MAD or PET-OMat) where that lies near the starting structure, and from the starting structure too where the guess goes far. A few collinear magnetic orders are tried wherever a moment survives, and the relaxation keeps the starting symmetry unless such an order lowers it. All this is at 0 K, for perfectly ordered crystals, without zero-point energy, spin–orbit coupling, a Hubbard U or long-range dispersion forces."}, "values": {"volume_Å3_per_atom": 23.3, "density_g_per_cm3": 5.36, "formation_energy_eV_per_atom": -0.107, "band_gap_eV": 0.21, "least_direct_gap_eV": 0.21, "magnetic_order": "none"}, "structure": {"origin_choice": 2, "cell": {"a": 10.054, "c": 11.065}, "sites": [["Ag", "8c", 0, 0, 0], ["Ag", "16g", 0.3107, 0.5607, 0.875], ["Cu", "8e", 0, 0.25, 0.2126], ["S", "16h", 0, 0.0333, 0.2189]], "relaxed_in": "BLYP", "starting_structure": "a measured one from the Crystallography Open Database", "before_relaxation": {"space_group": "I4_1/amd", "origin_choice": 2, "cell": {"a": 8.671, "c": 11.757}, "sites": [["Ag", "8c", 0, 0, 0], ["Ag", "16g", 0.3119, 0.5619, 0.875], ["Cu", "8e", 0, 0.25, 0.2153], ["S", "16h", 0, 0.001, 0.2125]]}}, "measured": ["Measured at an unlisted temperature: a = 8.671 Å and c = 11.757 Å (Baker et al., Australian Journal of Chemistry, 1992; COD 9012598). The relaxed volume is 26.5% larger. In the measured cell, the relaxed fractional coordinates put every atom within 0.29 Å of its measured place. One Ag atom's 6 nearest S in the measured crystal lie at a mean of 2.90 Å, and in the relaxed one the same atoms lie at a mean of 3.36 Å. One Ag atom's 4 nearest Ag in the measured crystal lie at a mean of 3.13 Å, and in the relaxed one the same atoms lie at a mean of 3.25 Å. Either the calculation or the measurement may be at fault, since published coordinates are often much less sure than the cell."], "notes_on_the_results": {"notes": ["Relaxed Ag₃CuS₂: space group I4_1/amd, 24 atoms in the primitive cell, 23.30 Å³ per atom, 5.36 g/cm³", "Neighbours: Ag1 has 2 S at 2.45 Å (180° apart). Ag2 has 4 S (2 at 2.58 and 2 at 3.30 Å, the nearest two 127° apart), 2 Ag at 3.02 Å and 2 Cu at 3.24 Å. Cu has 2 S at 2.18 Å (176° apart) and 4 Ag at 3.24 Å. S has 1 Cu at 2.18 Å and 5 Ag (1 at 2.45, 2 at 2.58 and 2 at 3.30 Å). The shortest Cu–Cu distance is 3.59 Å.", "DFT ends in this structure from a learned potential's guess, which lay near the starting structure.", "Formation energy: −0.107 eV per atom, from fcc Ag (space group Fm-3m), fcc Cu (space group Fm-3m) and orthorhombic S₈ (space group Fddd).", "Magnetism: no moments survive from a start with parallel spins.", "Band gap (BLYP): 0.21 eV, direct, at Γ."]}, "run_times": {"this_calculation": ["BLYP single point, 4 runs (24 atoms): from 12 s (3×3×3 k-mesh, spin-polarised) to 37 s (3×3×3 k-mesh, spin-polarised, light settings) on 4 vCPUs, summing to 97 s.", "BLYP relaxation (24 atoms, 75 k-points, 10 steps): 20 s on 16 vCPUs (AMD EPYC).", "BLYP relaxation (24 atoms, 32 k-points, 2 steps): 37 s on 4 vCPUs (Intel Xeon).", "BLYP single point with band energies (24 atoms, 45 k-points, bands at 37 k-points): 21 s on 16 vCPUs (Intel Xeon).", "BLYP single point with band energies (24 atoms, 45 k-points, bands at 3 k-points): 18 s on 4 vCPUs (Intel Xeon).", "Together these used 21 vCPU-minutes."]}}